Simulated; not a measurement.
{"material": "amorphous SiO₂/largely crystalline HfO₂ with an oxide layer of 75% Al and 25% Eu", "family": "dipole layers between amorphous silica and largely crystalline hafnia", "design": {"dopant": "Eu", "codopant": "Al", "share": 75}, "added_cations_1e14_per_cm2": {"Al": 5.44, "Eu": 1.81}, "method": "Learned potentials made this structure. NEP89 quenched the two films, and PET-MAD relaxed them, and then, with every mass set to 25 u, melted the middle of the stack at 5000 K, held it at 3200 K for 4.5 ps, cooled it to 1400 K in 9 ps and then to 100 K, and relaxed it. r²SCAN in VASP at 420 eV (PAW, Γ point, dipole correction) then relaxed it for up to 12 steps, towards 0.12 eV/Å. Atoms tagged 0 stayed where the potentials put them, and those tagged 2 moved as one body. A threshold shift is the vacuum step of a blank, which is the same stack with a layer of HfO₂, less this stack's. The learned potential is poor for open 4f shells, so it melted Y in place of Eu, and only the DFT relaxation tells the two apart. There Eu is trivalent, with its 4f electrons held in the core, so their levels are left out of the gap. Our DFT code has no PAW file of Eu, Gd or Yb with 4f in the core, so VASP calculated these cells. The undoped ones are our DFT code's.", "check_against_measurements": "This method missed its check: for six elements, differences between mean shifts were 0.32 V off, where 0.25 was allowed and predicting no change gives 0.44. That supports a large change's direction, and not its size. The other quantities are unchecked. Measured with Al alone, in other stacks: +40 mV for each 10¹⁴/cm² (Suarez-Segovia et al., IEEE Electron Device Letters), and +0.12 V for 0.56 nm of its oxide (Zheng et al., IEEE Transactions on Electron Devices, 2022). No measured shift was compared for Eu.", "limits": "There is no silicon channel, gate metal or fixed charge, and the layer was put at the interface by hand. The potentials have no explicit long-range electrostatics. PET-MAD's energies favour large dipoles more than r²SCAN's do, so it probably exaggerates differences between layers. The slab's free faces can set its gap. The melt's height is fixed by an assumed volume for each oxide, which the added thickness mostly repeats.", "note": "This is one small glass. Its step scatters from glass to glass by 0.6 to 1.2 V, depending on the layer, so only the mean of many is a prediction. A state's shares are of its weight inside VASP's PAW spheres, and another division would give other shares.", "zero_of_the_shifts": "The blank only adds HfO₂ to HfO₂, which should shift nothing, yet its vacuum step lies 0.26 ± 0.05 V from that of the stack with no layer, for an unknown cause. So the zero of these shifts is unsure by about that much, and those from the blank were mostly more negative than the measured ones.", "threshold_shift_of_all_cells_V": {"mean": 0.061, "standard_error": 0.088, "cells": 125, "mean_from_the_stack_with_no_layer": 0.329}, "r2SCAN": {"vacuum_step_hafnia_less_silica_eV": -0.749, "slab_gap_eV": 4.289, "highest_filled_state_shares": {"O": 0.92, "Si": 0.0, "Hf": 0.08, "Al": 0.0, "Eu": 0.0}, "lowest_empty_state_shares": {"O": 0.29, "Si": 0.08, "Hf": 0.36, "Al": 0.02, "Eu": 0.25}, "threshold_shift_V": -1.108, "largest_force_left_eV_per_angstrom": 0.053, "dopants": {"Al": {"effective_coordination_number": 3.96, "oxygen_bond_angstrom": 1.777, "share_of_its_oxygens_on_Si": 0.14, "share_of_its_oxygens_on_Hf": 0.77}, "Eu": {"effective_coordination_number": 4.98, "oxygen_bond_angstrom": 2.279, "share_of_its_oxygens_on_Si": 0.44, "share_of_its_oxygens_on_Hf": 0.44}}, "Si_O_Si_bridges": 46, "oxygens_on_one_Si": 4, "O_O_bonds": 0}, "structure_from_the_learned_potentials": {"cell_angstrom": [10.5, 10.5, 29.0], "elements": "O O Si O Si O O O O O Si Si O O O O O O O Si O O Si O O O O O Si O O O O Si O Si O Si O O Si O O O Si O O O Si O Si Si Si Si Si O O O O O O O O O Si Si Si Si O Si O Si Hf O O O Hf Hf O O O O O O Hf Hf O O O O O O O O O O O O O O O Hf Hf O O Hf Hf O O Hf Hf O O O Hf O O Hf Hf Hf O Hf O O O O O Hf O O Hf Hf O Hf O O O O Hf Hf O O Hf Hf O Al O O Al Al O Al O Eu O O Al O Eu O O Al O O", "tags": "00010011011110000011101100110101000001010110010010111111110011111000000011221221212122212111122122222211211112222122112211212112221121111212111211111111111111111111", "positions_angstrom": [[3.497, 2.172, 6.413], [4.709, 10.22, 8.74], [0.591, 2.062, 8.775], [7.446, 2.574, 9.356], [2.102, 1.363, 6.423], [1.678, 7.81, 5.315], [0.877, 2.179, 10.34], [3.033, 3.586, 11.359], [9.574, 1.588, 8.431], [8.563, 0.644, 10.739], [6.895, 3.979, 9.857], [9.349, 5.14, 11.614], [5.617, 3.837, 10.817], [1.025, 2.388, 5.758], [9.637, 4.157, 6.506], [4.038, 8.484, 5.967], [7.383, 0.137, 8.382], [5.687, 0.768, 6.573], [4.83, 8.112, 10.788], [4.309, 4.57, 11.429], [10.186, 5.974, 10.485], [10.448, 8.305, 9.048], [4.592, 1.02, 9.738], [8.031, 4.584, 10.857], [1.365, 6.654, 7.696], [8.922, 6.267, 8.127], [8.201, 7.628, 10.356], [2.318, 7.814, 9.972], [2.509, 8.99, 6.073], [8.742, 9.186, 12.382], [2.26, 10.498, 5.548], [3.197, 1.106, 10.564], [4.19, 7.248, 8.344], [8.236, 1.189, 9.25], [9.948, 6.637, 5.78], [6.011, 10.142, 7.714], [7.526, 5.428, 6.086], [3.83, 7.229, 9.899], [5.747, 3.474, 6.488], [5.008, 9.757, 12.758], [4.978, 2.168, 7.028], [0.368, 2.995, 14.85], [10.078, 3.971, 12.468], [4.911, 2.234, 8.671], [9.001, 5.64, 6.635], [6.541, 7.608, 12.622], [5.216, 6.1, 6.448], [1.629, 1.094, 7.972], [0.141, 2.611, 13.319], [0.963, 3.523, 8.135], [4.941, 8.213, 12.404], [9.448, 7.049, 9.447], [5.572, 0.711, 12.517], [2.22, 2.213, 11.268], [8.06, 7.772, 11.974], [3.87, 5.723, 10.4], [3.773, 7.559, 13.228], [1.555, 2.031, 12.726], [6.573, 4.87, 8.541], [2.074, 9.091, 7.626], [4.898, 2.001, 16.264], [5.732, 0.964, 10.913], [9.605, 1.351, 13.047], [4.643, 1.742, 13.253], [8.613, 0.32, 12.312], [6.244, 4.941, 6.934], [4.938, 7.596, 6.976], [1.471, 7.997, 8.621], [6.199, 8.6, 7.248], [1.042, 6.544, 6.097], [1.518, 5.007, 5.813], [0.704, 3.779, 6.533], [9.929, 8.914, 19.593], [6.494, 2.159, 18.221], [6.345, 6.572, 21.87], [9.845, 4.049, 21.68], [6.472, 3.779, 19.618], [8.094, 5.456, 22.162], [8.09, 9.336, 23.616], [8.072, 5.043, 20.099], [6.345, 4.047, 21.678], [8.167, 2.563, 19.876], [2.844, 6.571, 21.871], [3.89, 8.239, 17.686], [4.594, 5.457, 22.162], [1.093, 0.209, 22.148], [8.098, 6.897, 23.682], [1.207, 2.707, 19.936], [9.844, 1.328, 21.862], [9.666, 5.251, 17.938], [8.124, 10.368, 20.051], [9.829, 2.19, 18.095], [9.456, 9.9, 17.852], [4.592, 9.336, 23.619], [4.594, 6.896, 23.685], [3.004, 5.73, 18.288], [6.341, 9.3, 21.666], [4.592, 4.083, 23.631], [9.844, 6.574, 21.86], [4.592, 1.641, 23.676], [9.844, 9.302, 21.664], [6.345, 8.046, 23.252], [4.728, 1.048, 18.142], [4.445, 7.916, 20.139], [2.844, 9.297, 21.665], [6.812, 3.155, 16.317], [1.158, 1.463, 18.469], [7.169, 0.64, 13.156], [4.554, 0.001, 19.962], [1.093, 5.457, 22.16], [9.844, 8.044, 23.247], [1.095, 4.083, 23.632], [1.094, 1.64, 23.678], [7.805, 1.439, 16.131], [2.844, 8.046, 23.253], [2.843, 1.323, 21.86], [1.043, 10.444, 19.934], [5.707, 8.161, 16.625], [9.844, 2.79, 23.26], [6.344, 2.789, 23.258], [1.567, 5.522, 16.002], [0.976, 6.297, 17.839], [8.093, 4.082, 23.634], [1.95, 3.124, 17.501], [2.842, 4.047, 21.677], [4.712, 5.152, 20.004], [6.337, 9.952, 18.069], [4.592, 0.207, 22.146], [1.089, 6.895, 23.682], [6.344, 1.324, 21.864], [8.179, 1.018, 18.405], [2.955, 9.172, 19.427], [8.094, 1.64, 23.68], [2.81, 4.058, 19.481], [2.818, 0.302, 17.981], [6.027, 9.644, 15.401], [0.974, 5.209, 19.867], [1.092, 9.335, 23.618], [9.747, 3.898, 19.574], [8.094, 0.21, 22.147], [6.074, 7.102, 18.402], [8.31, 7.838, 19.667], [6.493, 8.688, 19.684], [2.844, 2.789, 23.256], [0.07, 7.697, 16.863], [4.423, 6.643, 18.903], [8.709, 6.353, 12.619], [4.678, 5.113, 12.89], [7.457, 0.058, 15.072], [9.207, 8.663, 16.463], [5.288, 6.552, 15.455], [1.628, 3.75, 15.847], [7.974, 4.798, 15.625], [6.692, 5.593, 14.05], [5.936, 3.641, 14.616], [6.846, 4.619, 17.808], [8.113, 5.767, 17.144], [4.299, 2.703, 19.22], [3.356, 5.969, 14.616], [8.864, 9.603, 15.082], [7.837, 7.467, 16.599], [4.444, 2.682, 14.688], [3.086, 3.733, 14.847], [1.23, 7.932, 19.247]]}, "structure_after_r2SCAN": {"cell_angstrom": [10.5, 10.5, 29.0], "elements": "O O Si O Si O O O O O Si Si O O O O O O O Si O O Si O O O O O Si O O O O Si O Si O Si O O Si O O O Si O O O Si O Si Si Si Si Si O O O O O O O O O Si Si Si Si O Si O Si Hf O O O Hf Hf O O O O O O Hf Hf O O O O O O O O O O O O O O O Hf Hf O O Hf Hf O O Hf Hf O O O Hf O O Hf Hf Hf O Hf O O O O O Hf O O Hf Hf O Hf O O O O Hf Hf O O Hf Hf O Al O O Al Al O Al O Eu O O Al O Eu O O Al O O", "tags": "00010011011110000011101100110101000001010110010010111111110011111000000011221221212122212111122122222211211112222122112211212112221121111212111211111111111111111111", "positions_angstrom": [[3.497, 2.172, 6.413], [4.709, 10.22, 8.74], [0.591, 2.062, 8.775], [7.461, 2.584, 9.35], [2.102, 1.363, 6.423], [1.678, 7.81, 5.315], [0.887, 2.159, 10.336], [3.023, 3.588, 11.291], [9.574, 1.588, 8.431], [8.578, 0.652, 10.726], [6.901, 3.981, 9.86], [9.377, 5.145, 11.586], [5.619, 3.83, 10.807], [1.025, 2.388, 5.758], [9.637, 4.157, 6.506], [4.038, 8.484, 5.967], [7.383, 0.137, 8.382], [5.687, 0.768, 6.573], [4.871, 8.145, 10.723], [4.305, 4.562, 11.411], [10.209, 5.965, 10.445], [10.448, 8.305, 9.048], [4.602, 1.018, 9.735], [8.034, 4.596, 10.865], [1.365, 6.654, 7.696], [8.922, 6.267, 8.127], [8.201, 7.623, 10.322], [2.32, 7.812, 9.971], [2.509, 8.99, 6.073], [8.79, 9.193, 12.328], [2.26, 10.498, 5.548], [3.214, 1.089, 10.565], [4.19, 7.248, 8.344], [8.236, 1.189, 9.25], [9.948, 6.637, 5.78], [6.011, 10.142, 7.714], [7.526, 5.428, 6.086], [3.838, 7.241, 9.898], [5.747, 3.474, 6.488], [5.018, 9.782, 12.702], [4.978, 2.168, 7.028], [0.382, 2.981, 14.822], [10.122, 3.978, 12.43], [4.911, 2.234, 8.671], [9.001, 5.64, 6.635], [6.57, 7.647, 12.562], [5.216, 6.1, 6.448], [1.629, 1.094, 7.972], [0.165, 2.609, 13.292], [0.963, 3.523, 8.135], [4.975, 8.243, 12.342], [9.455, 7.05, 9.434], [5.602, 0.726, 12.48], [2.235, 2.198, 11.255], [8.09, 7.79, 11.937], [3.896, 5.738, 10.398], [3.781, 7.578, 13.116], [1.58, 2.017, 12.714], [6.573, 4.87, 8.541], [2.074, 9.091, 7.626], [4.922, 1.98, 16.185], [5.769, 0.97, 10.876], [9.621, 1.365, 13.021], [4.66, 1.768, 13.184], [8.644, 0.323, 12.291], [6.244, 4.941, 6.934], [4.938, 7.596, 6.976], [1.471, 7.997, 8.621], [6.199, 8.6, 7.248], [1.042, 6.544, 6.097], [1.518, 5.007, 5.813], [0.704, 3.779, 6.533], [9.982, 8.882, 19.451], [6.529, 2.113, 18.127], [6.396, 6.53, 21.72], [9.896, 4.006, 21.53], [6.521, 3.741, 19.498], [8.145, 5.414, 22.012], [8.141, 9.293, 23.466], [8.116, 4.989, 19.962], [6.395, 4.005, 21.528], [8.212, 2.524, 19.741], [2.895, 6.529, 21.722], [3.935, 8.199, 17.555], [4.645, 5.415, 22.012], [1.144, 0.167, 21.998], [8.148, 6.854, 23.532], [1.262, 2.666, 19.832], [9.894, 1.286, 21.712], [9.703, 5.184, 17.841], [8.164, 10.322, 19.917], [9.891, 2.13, 18.001], [9.465, 9.866, 17.722], [4.642, 9.294, 23.47], [4.645, 6.854, 23.535], [3.038, 5.7, 18.177], [6.392, 9.257, 21.516], [4.643, 4.04, 23.481], [9.895, 6.532, 21.71], [4.643, 1.598, 23.527], [9.895, 9.26, 21.514], [6.396, 8.004, 23.102], [4.765, 1.025, 18.052], [4.493, 7.884, 20.0], [2.895, 9.255, 21.516], [6.85, 3.105, 16.238], [1.211, 1.423, 18.375], [7.193, 0.638, 13.114], [4.621, -0.042, 19.83], [1.144, 5.414, 22.011], [9.895, 8.002, 23.097], [1.146, 4.041, 23.483], [1.144, 1.598, 23.529], [7.842, 1.392, 16.057], [2.895, 8.003, 23.103], [2.894, 1.281, 21.71], [1.074, 10.409, 19.804], [5.755, 8.153, 16.544], [9.895, 2.748, 23.11], [6.394, 2.747, 23.108], [1.525, 5.486, 15.958], [1.001, 6.252, 17.792], [8.143, 4.04, 23.484], [2.003, 3.1, 17.43], [2.893, 4.005, 21.527], [4.761, 5.119, 19.867], [6.389, 9.894, 17.937], [4.643, 0.165, 21.996], [1.14, 6.853, 23.532], [6.394, 1.282, 21.714], [8.224, 0.984, 18.292], [3.012, 9.125, 19.305], [8.144, 1.598, 23.53], [2.858, 4.016, 19.361], [2.873, 0.273, 17.887], [6.058, 9.606, 15.279], [1.019, 5.16, 19.735], [1.143, 9.293, 23.469], [9.792, 3.831, 19.459], [8.144, 0.168, 21.997], [6.127, 7.078, 18.284], [8.373, 7.808, 19.508], [6.553, 8.651, 19.564], [2.894, 2.747, 23.106], [0.074, 7.664, 16.853], [4.473, 6.603, 18.773], [8.764, 6.383, 12.577], [4.663, 5.09, 12.874], [7.492, 0.015, 15.01], [9.232, 8.616, 16.367], [5.314, 6.55, 15.39], [1.645, 3.73, 15.802], [8.047, 4.699, 15.562], [6.746, 5.587, 14.001], [5.973, 3.602, 14.551], [6.853, 4.585, 17.693], [8.156, 5.71, 17.06], [4.338, 2.668, 19.112], [3.331, 6.018, 14.588], [8.898, 9.558, 14.98], [7.875, 7.392, 16.442], [4.462, 2.69, 14.63], [3.096, 3.726, 14.8], [1.298, 7.903, 19.157]]}, "run_times": ["melt and quench of 2 cells with the learned potential PET-MAD, 64 runs (164 atoms): 3,118 to 6,490 s each on 4 vCPUs (AMD EPYC).", "r²SCAN relaxation in VASP, 128 runs (164 atoms): 824 to 10,440 s each on 16 vCPUs (AMD EPYC, Intel Xeon).", "HSE06 single point in VASP, 4 runs (164 atoms): 1,146 to 2,116 s each on 16 vCPUs (AMD EPYC)."]}